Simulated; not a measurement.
{"formula": "CeTh3O8", "space_group": "Pm-3m", "property": "relaxed structure and formation energy", "method": {"name": "r²SCAN", "program": "our DFT code", "known_error": "On oxides and halides in our tests, it missed measured formation enthalpies by 0.07 eV per atom and volumes by 1% on average. Its competing phases and elements may have used any of our builds. Put on one zero, their energies agreed within 0.13 meV per atom in nine of ten, but about one magnetic run in fifty ended in another state."}, "notes": ["A learned potential took the relaxation's first steps, and DFT finished it. No distortion of lower symmetry was looked for, except any that an order of spins or orbitals brings, so the crystal may be unstable against one.", "The values with spin–orbit coupling rest on a further run, with no atom moved. All the others leave it out. In our tests on ThN and ThTe, the coupling raised the formation energy by 0.01 eV per atom in our DFT code, but by 0.06 and 0.03 in VASP.", "The hull is built from a list of measured and predicted phases of these elements, in the same method. Most of those were relaxed by a learned potential and then loosely by DFT, which in a few left the potential's cell as it was.", "In our tests the cohesive energies of Th to Cm missed by up to 1 eV per atom.", "The formation energy is relative to fcc Ce, fcc Th and O₂ molecules.", "Thorium has no stable isotope, so this crystal is radioactive.", "The gap in r²SCAN is typically 20 to 30% too narrow, by our tests.", "With spin–orbit coupling a gap in r²SCAN is usually too narrow, so it needn't be nearer the real one than the gap without."], "caution": "Some of these results are doubtful; see the notes after them.", "values": {"formation_energy_eV_per_atom": -4.068, "energy_above_hull_meV_per_atom": 7, "cohesive_energy_eV_per_atom": 7.78, "band_gap_eV": 2.13, "gap_is_direct": false, "least_direct_gap_eV": 2.19, "density_g_per_cm3": 9.3, "volume_Å3_per_atom": 14.35, "magnetic_order": "none", "formation_energy_with_spin_orbit_eV_per_atom": -4.069, "band_gap_with_spin_orbit_eV": 2.01, "least_direct_gap_with_spin_orbit_eV": 2.01, "dimensions_of_bonding": 3, "is_polar": false, "nearest_neighbours_Å": {"Ce–O": 2.39, "Th–O": 2.42}, "neighbours": {"Ce": "8 O at 2.39 Å [CeO₈ cube]", "Th": "8 O at 2.42 Å [ThO₈ cube]", "O": "1 Ce at 2.39 Å and 3 Th at 2.42 Å"}, "shortest_distances_of_other_pairs_Å": {"Ce–Th": 3.93, "Th–Th": 3.93}, "lowest_mixture_of_other_formulas": [{"formula": "ThO2", "space_group": "Fm-3m", "share_of_atoms": 0.75, "formation_energy_eV_per_atom": -4.194, "structure_is_from": "the Materials Project"}, {"formula": "CeO2", "space_group": "Fm-3m", "share_of_atoms": 0.25, "formation_energy_eV_per_atom": -3.718, "structure_is_from": "the Materials Project"}], "energy_above_that_mixture_meV_per_atom": 7}, "structure": {"cell": {"a": 5.563}, "sites": [["Ce", "1a", 0, 0, 0], ["Th", "3c", 0, 0.5, 0.5], ["O", "8g", 0.2479, 0.2479, 0.2479]], "relaxed_in": "r²SCAN", "before_relaxation": {"source": "a calculated one from the Alexandria database", "space_group": "Pm-3m", "cell": {"a": 5.583}, "sites": [["Ce", "1a", 0, 0, 0], ["Th", "3c", 0, 0.5, 0.5], ["O", "8g", 0.2482, 0.2482, 0.2482]]}}, "notes_on_the_results": {"notes": ["Through its 8 O, Ce shares edges with 12 Th. Through its 8 O, Th shares edges with 4 Ce and 8 Th.", "Another structure of this formula, one from the Materials Project in space group R-3m, lies 1 meV per atom below the crystal, which counts as a tie, and has nearly the same volume.", "No moments survive from a start with parallel spins.", "The band gap is indirect, from M to X. The least direct gap lies at M."]}, "run_times": {"relaxation_and_ground_state": ["The learned potential PET-MAD, first guess at the structure, which DFT may not use (12 atoms): 15 s on 4 vCPUs (AMD EPYC).", "Our DFT code, r²SCAN single point, 3 runs (12 atoms): from 7 s (32 k-points) to 12 s (54 k-points, spin-polarised) on 4 vCPUs (Intel Xeon), summing to 28 s.", "Our DFT code, r²SCAN relaxation (12 atoms, 54 k-points, 5 steps): 8 s on 4 vCPUs (Intel Xeon).", "Our DFT code, r²SCAN single point with band energies, 2 runs (12 atoms, 54 k-points): 7 s (bands at 18 k-points) and 8 s (bands at 36 k-points) on 4 vCPUs (Intel Xeon).", "Our DFT code, r²SCAN+SOC single point with band energies (12 atoms, 32 k-points, bands at 10 k-points): 17 s on 4 vCPUs (Intel Xeon).", "Our DFT code, r²SCAN+SOC single point with band energies (12 atoms, 32 k-points, with a search for the band edges over many further k-points): 9 s on 16 vCPUs (Intel Xeon).", "Together these used 7.9 vCPU-minutes."]}}